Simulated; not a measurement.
{"material": "a (001) superlattice of perovskite SrTiO₃ and BaTiO₃, with 1 and 3 planes of cations in turn, stress-free", "wanted": "its permittivity, soft modes and gap, as a capacitor's dielectric", "series": ["a (001) superlattice of perovskite SrTiO₃ and BaTiO₃, stress-free: the number of planes of each changes", "a (001) superlattice of perovskite SrTiO₃ and another oxide, with 1 and 3 planes of cations in turn, stress-free: that oxide changes", "a (hkl) superlattice of perovskite SrTiO₃ and BaTiO₃, with 1 and 3 planes of cations in turn, stress-free: the layers' plane changes"], "method": "Plane-wave PAW DFT in VASP 6.6.1 (a patched build, r10), at 0 K and without spin, in a neutral periodic cell, Sr₂Ba₆Ti₈O₂₄. It has a cutoff of 600 eV, mostly the GW potentials, a correction for Pulay stress, and 8 k-points, moved a quarter of a step off Γ. The learned potential PET-MAD searched for distortions from 34 shaken starts, and PBEsol relaxed its lowest 3 minima and went on from the lowest. Each functional relaxed the atoms and the lattice itself, and went on downhill wherever a vibration at Γ was unstable, alone or with a strain, whose stiffness was taken from the learned potential. So only distortions with this cell's period were tried. Force constants are by central differences: along all 117 directions in PBEsol, and along the soft and polar ones (18 in r²SCAN+rVV10 and 19 in the LDA) in the others, with PBEsol's between the rest. Optical permittivities and Born charges are by perturbation theory, which VASP doesn't have for meta-GGAs. So each permittivity that is labelled r²SCAN+rVV10 has that functional's structure and forces, but PBEsol's optical part and Born charges on that structure. For fields of 1 MV/cm, the atoms are relaxed at fixed strain under the field's forces on their zero-field Born charges, with the symmetry that the field leaves. Gaps are on a finer mesh through Γ. A hybrid's is for the r²SCAN+rVV10 structure, as PBEsol's gap there plus the hybrid's change from it on a coarse mesh. The dielectric-dependent hybrid is PBE0 with its share of exact exchange set to 1 over PBEsol's mean optical permittivity there.", "definitions": "Permittivities are relative and at fixed strain, for one domain with classical ions at 0 K, and have no part from moving walls, hopping defects or carriers. a, b and c are the conventional axes of the ideal perovskite structure, as this cell deforms them. Where it shears them, values along a, b and c are along the three perpendicular directions that lie nearest to them. A mean is a third of the trace. A numerical range is for every force constant being 0.1 eV/Å² stiffer or softer, and a permittivity is given as over a value where a direction that carries a dipole is too flat to resolve. The permittivity between two fields is the change in electric displacement over the change in field, each applied to the relaxed cell. An axis's soft mode is the lowest transverse vibration that gives at least a tenth of the ions' permittivity along it, or else the one that gives most. Where several give about a tenth, a slight change in the forces can change which that is. A negative frequency is an imaginary one. A polar distortion is one that allows a polarisation which the ions on their ideal sites wouldn't, and may be only a dopant's off-centring. Shifts are from the nearest ideal sites, less the anions' mean shift. Their polarisation has no part from the electrons, and includes that of the atoms that move around a dopant or vacancy, which isn't ferroelectricity. Space groups hold within 0.012 Å, and coordinations are Hoppe's effective ones. A cell's framework is the bonds of the cations on Ti's sites, up to 1.3 times each one's mean length. The cell counts as its phase while it keeps most of the ideal framework's bonds, gains few others, and keeps roughly its shape, so it may be tilted, distorted, or rebuilt around a dopant.", "known_errors": ["Against measurements, where the first method is judged by marks that were set beforehand. In these checks alone, a cell with any polar distortion counts as having a 1/ε of 0, since none of the measured crystals is ferroelectric.", "1/ε of titanates and KTaO₃ at room temperature, in r²SCAN+rVV10, PBEsol and the LDA: 5 values are off by a mean 46%, 61% and 32%, or with signs −43%, −61% and −12% (mark 20%). That misses. Scored again afterwards, with each polar cell's own permittivity: 5 values are off by a mean 36%, 42% and 32%, or with signs −33%, −41% and −12%.", "1/ε of rutile, titanates and BaZrO₃ under 50 K, in r²SCAN+rVV10, PBEsol and the LDA: 6 values are off by a mean 32%, 49% and 31%, or with signs −27%, −49% and −2.7% (mark 20%). That misses.", "1/ε between undoped oxides or their axes, in r²SCAN+rVV10, PBEsol and the LDA: 20 changes are off by 23%, 24% and 26% of their mean size (mark 50%); the sign is right in 20, 20 and 20 of 20 (mark 80%). That passes. Scored again afterwards, with each polar cell's own permittivity: 20 changes are off by 24%, 26% and 26% of their mean size; the sign is right in 20, 19 and 20 of 20.", "Whether a crystal, alloy or strained film is ferroelectric when cold, in r²SCAN+rVV10, PBEsol and the LDA: it's right in 17, 15 and 17 of 19 (mark 80%). That passes.", "SrTiO₃'s permittivity between ±1 MV/cm at room temperature, from a fit that is probably extrapolated, and which of two directions in rutile a field lowers more, in r²SCAN+rVV10, PBEsol and the LDA: 1 value is off by 39%, 54% and 17%, or with signs 39%, 54% and 17% (mark 30%); the sign is right in 1, 1 and 1 of 1 (mark 100%). That misses.", "Undoped oxides' soft modes at room temperature, in r²SCAN+rVV10, PBEsol and the LDA: 11 values are off by a mean 17%, 27% and 15%, or with signs −14%, −27% and −9% (mark 15%). That misses.", "Undoped oxides' lattice constants at room temperature, in r²SCAN+rVV10, PBEsol and the LDA: 12 values are off by a mean 0.2%, 0.3% and 1.2%, or with signs −0.2%, −0.3% and −1.2% (mark 0.5%). That passes.", "Undoped oxides' optical permittivity, which for the first method is PBEsol's on its structure, in r²SCAN+rVV10, PBEsol and the LDA: 7 values are off by a mean 15%, 16% and 15%, or with signs 15%, 16% and 15% (mark 10%). That misses.", "Undoped oxides' gaps, mostly optical ones, in HSE06, the dielectric-dependent hybrid, r²SCAN+rVV10, PBEsol and the LDA: 18 values are off by a mean 8%, 6%, 29%, 42% and 40%, or with signs −2.6%, 3.0%, −29%, −42% and −40% (mark 10%); 11 changes are off by 38%, 20%, 38%, 48% and 43% of their mean size (mark 50%); the sign is right in 10, 11, 10, 9 and 10 of 11 (mark 80%). That passes.", "No superlattice has a check against measurements.", "Undoped SrTiO₃ is slightly ferroelectric here in r²SCAN+rVV10 and PBEsol, but not in the LDA, so a change that undoes this can raise its permittivity. The real crystal isn't polar even when cold, because of its ions' quantum motion, which is left out here.", "A ferroelectric cell's permittivity is that of one frozen domain. So a dopant or strain that makes it more polar can lower it here, and yet raise it at room temperature, by bringing the Curie point nearer. No such permittivity has a check against measurements.", "A finer k-mesh moved a soft mode's force constant by up to 0.1 eV/Å² in rutile, anatase and SrTiO₃, which is about 3% of a permittivity of 100, and 30% of one of 1,000. Equivalent axes can differ by as much. Four cases were repeated whole on finer meshes, which moved their gaps by under 1%.", "In the first 63 repeats in Quantum ESPRESSO, with other potentials, PBEsol's 1/ε differed by a median 3%. Soft crystals differed more: KTaO₃'s permittivity was about 330 here and 2,500 there, and BaO's 109 and 75.", "The learned potential slightly favours polar forms. Of the first 135 cells that were searched again from another seed, two ended lower, by 1 and 4 meV per formula unit. "], "doubts": ["Some of these results are doubtful; see the notes after them."], "static_permittivity_normal_to_the_layers": {"r²SCAN+rVV10": 58.9, "PBEsol": 69.2, "LDA": 139}, "static_permittivity_along_a_b_c": {"r²SCAN+rVV10": [72.7, 72.7, 58.9], "PBEsol": [79.3, 79.3, 69.1], "LDA": [138, 138, 139]}, "mean_static_permittivity": {"r²SCAN+rVV10": 68.1, "PBEsol": 75.9, "LDA": 138}, "principal_static_permittivities": {"r²SCAN+rVV10": [38.8, 76.7, 88.6], "PBEsol": [44.7, 86.5, 96.5], "LDA": [80.6, 166, 168]}, "optical_permittivity_along_a_b_c": {"PBEsol on the r²SCAN+rVV10 structure": [6.03, 6.03, 5.99], "PBEsol": [6.06, 6.06, 6.05], "LDA": [6.31, 6.31, 6.35]}, "normal to the layers": {"static_permittivity's_numerical_range": {"r²SCAN+rVV10": [57.6, 60.3], "PBEsol": [67.3, 71.2], "LDA": [132, 147]}, "permittivity_between_fields_of_±1_MV_per_cm": {"r²SCAN+rVV10": 73.3, "PBEsol": 285, "LDA": 252}, "polarisation_gained_in_each_field_uC_per_cm2": {"r²SCAN+rVV10": [8.47, 4.34], "PBEsol": [45.44, 4.94], "LDA": [36.97, 7.5]}, "energy_stored_in_each_field_J_per_cm3": {"r²SCAN+rVV10": [5.14, 2.08], "PBEsol": [3.87, 2.32], "LDA": [2.9, 3.26]}}, "soft_mode_along_a_b_c_per_cm": {"r²SCAN+rVV10": [153, 153, 161], "PBEsol": [143, 143, 145], "LDA": [104, 104, 119]}, "its_share_of_the_ions'_permittivity": {"r²SCAN+rVV10": [0.26, 0.26, 0.15], "PBEsol": [0.26, 0.26, 0.15], "LDA": [0.11, 0.11, 0.32]}, "the_cell's_lowest_and_highest_optical_vibration_per_cm": {"PBEsol": [73, 797]}, "gap_eV": {"r²SCAN+rVV10": 2.6, "PBEsol": 2.2, "LDA": 2.02, "HSE06": 3.71, "dielectric-dependent hybrid": 3.68}, "dielectric-dependent_hybrid's_share_of_exact_exchange": 0.166, "space_group": {"r²SCAN+rVV10": "Cm, with a polar distortion", "PBEsol": "Cm, with a polar distortion", "LDA": "Cm, with a polar distortion"}, "a_b_c_A": {"r²SCAN+rVV10": [3.975, 3.975, 3.983], "PBEsol": [3.964, 3.964, 3.968], "LDA": [3.925, 3.925, 3.924]}, "angles_deg": {"r²SCAN+rVV10": [89.9, 89.9, 89.9], "PBEsol": [89.9, 89.9, 89.9], "LDA": [89.9, 89.9, 89.9]}, "volume_per_formula_unit_A3": {"r²SCAN+rVV10": 62.95, "PBEsol": 62.36, "LDA": 60.44}, "mean_polar_shift_of_Ti_along_a_b_c_A": {"r²SCAN+rVV10": [-0.09, -0.09, -0.1], "PBEsol": [-0.089, -0.089, -0.094], "LDA": [-0.065, -0.065, -0.064]}, "polarisation_of_the_ions'_shifts_by_formal_charges_uC_per_cm2": {"r²SCAN+rVV10": 21.3, "PBEsol": 21.2, "LDA": 15.6}, "mean_angle_at_the_anions_that_join_octahedra_deg": {"r²SCAN+rVV10": 173.0, "PBEsol": 173.0, "LDA": 174.9}, "what_explains_them_in_r²SCAN+rVV10": {"by_element": {"Ba": {"mean_bond_A": 2.824, "shortest_bond_A": 2.762, "coordination": 11.9, "largest_shift_A": 0.12, "mean_PBEsol_born_charge_along_a_b_c_e": [2.79, 2.79, 2.78]}, "Sr": {"mean_bond_A": 2.761, "shortest_bond_A": 2.667, "coordination": 11.7, "largest_shift_A": 0.12, "mean_PBEsol_born_charge_along_a_b_c_e": [2.57, 2.57, 2.61]}, "Ti": {"mean_bond_A": 1.954, "shortest_bond_A": 1.843, "coordination": 5.4, "largest_shift_A": 0.2, "mean_PBEsol_born_charge_along_a_b_c_e": [6.45, 6.45, 6.37]}, "O": {"largest_shift_A": 0.1, "mean_PBEsol_born_charge_along_a_b_c_e": [-3.06, -3.06, -3.04]}}, "framework's_bonds": {"ideal": 48, "lost": 0, "new": 0}, "valence_edge": {"over_the_mean_potential_at_the_oxygen_cores_eV": 122.1, "elements'_shares": {"O": 0.99}}, "conduction_edge": {"over_the_mean_potential_at_the_oxygen_cores_eV": 124.71, "elements'_shares": {"Ti": 0.91, "O": 0.08}}}, "changes": {"from": "perovskite SrTiO₃, stress-free", "1000 over the mean static permittivity": {"r²SCAN+rVV10": 13.2, "PBEsol": 10.1, "LDA": 5.7, "methods_agree_on_the_sign": "yes"}, "the gap, in eV": {"r²SCAN+rVV10": 0.22, "PBEsol": 0.08, "LDA": 0.04, "HSE06": 0.22, "dielectric-dependent hybrid": 0.26, "methods_agree_on_the_sign": "yes"}}, "r²SCAN+rVV10_structure": {"cell_A": [[3.979, 3.98, 0.01], [3.971, -3.971, 0.0], [-0.019, -0.019, -15.932]], "fractional_positions": {"Ba": "0.9956 0.0000 0.7542; 0.9953 0.0000 0.5012; 0.9945 0.0000 0.2488; 0.4956 0.5000 0.7542; 0.4953 0.5000 0.5012; 0.4945 0.5000 0.2488", "Sr": "0.9894 0.0000 0.0025; 0.4894 0.5000 0.0025", "Ti": "0.9854 0.5000 0.8831; 0.9851 0.5000 0.6308; 0.9849 0.5000 0.3781; 0.9833 0.5000 0.1252; 0.4854 0.0000 0.8831; 0.4851 0.0000 0.6308; 0.4849 0.0000 0.3781; 0.4833 0.0000 0.1252", "O": "0.0044 0.5000 0.7490; 0.0039 0.5000 0.4964; 0.0038 0.5000 0.2441; 0.0106 0.5000 0.9984; 0.2587 0.2478 0.8790; 0.5044 0.0000 0.7490; 0.2581 0.2473 0.6250; 0.5039 0.0000 0.4964; 0.2576 0.2473 0.3722; 0.5038 0.0000 0.2441; 0.2575 0.2474 0.1179; 0.5106 0.0000 0.9984; 0.2587 0.7522 0.8790; 0.2581 0.7527 0.6250; 0.2576 0.7527 0.3722; 0.2575 0.7526 0.1179; 0.7587 0.2522 0.8790; 0.7587 0.7478 0.8790; 0.7581 0.2527 0.6250; 0.7581 0.7473 0.6250; 0.7576 0.2527 0.3722; 0.7576 0.7473 0.3722; 0.7575 0.2526 0.1179; 0.7575 0.7474 0.1179"}}, "notes_on_the_results": {"doubts": ["The functionals differ more than twofold on the static permittivity normal to the layers.", "In PBEsol and the LDA a field of 1 MV/cm seems to switch the cell to another polarisation or form, which may even lie slightly lower, so the permittivity between the fields includes that jump, and may not be reversible.", "In r²SCAN+rVV10 a field of 1 MV/cm polarises it over 50% more than its static permittivity would, so it's probably driven into or near another form, and may not come back.", "In r²SCAN+rVV10, PBEsol and the LDA the cell is polar, so its permittivity may be a frozen ferroelectric's, and far from that at room temperature."]}, "run_times": ["a search with the learned potential PET-MAD, 3 runs (20 to 40 atoms): 81 to 342 s each on 16 vCPUs (AMD EPYC).", "PBEsol relaxation in VASP, 7 runs (40 atoms): 284 to 1,272 s each on 32 vCPUs (AMD EPYC).", "PBEsol forces on displaced atoms in VASP, 5 runs (40 atoms): 1,540 to 2,229 s each on 32 vCPUs (AMD EPYC).", "r²SCAN+rVV10 relaxation in VASP, 2 runs (40 atoms): 1,057 to 1,255 s each on 32 vCPUs (AMD EPYC, Intel Xeon).", "PBEsol permittivity and Born charges by perturbation theory in VASP, 2 runs (40 atoms): 1,525 to 3,002 s each on 32 vCPUs (AMD EPYC, Intel Xeon).", "r²SCAN+rVV10 forces on displaced atoms in VASP, 5 runs (40 atoms): 1,066 to 1,651 s each on 32 vCPUs (AMD EPYC, Intel Xeon).", "r²SCAN+rVV10 relaxation under constant forces in VASP, 3 runs (40 atoms): 1,758 to 2,359 s each on 32 vCPUs (AMD EPYC, Intel Xeon).", "r²SCAN+rVV10 levels on a fine mesh in VASP (40 atoms): 615 s on 32 vCPUs (AMD EPYC).", "PBEsol relaxation under constant forces in VASP, 2 runs (40 atoms): 535 to 1,041 s each on 32 vCPUs (AMD EPYC, Intel Xeon).", "PBEsol levels on a fine mesh in VASP, 2 runs (40 atoms): 414 to 438 s each on 32 vCPUs (AMD EPYC).", "LDA relaxation in VASP (40 atoms): 683 s on 32 vCPUs (AMD EPYC).", "LDA forces on displaced atoms in VASP, 3 runs (40 atoms): 291 to 2,041 s each on 32 vCPUs (AMD EPYC).", "LDA permittivity and Born charges by perturbation theory in VASP (40 atoms): 2,005 s on 32 vCPUs (AMD EPYC).", "LDA relaxation under constant forces in VASP, 2 runs (40 atoms): 644 to 688 s each on 32 vCPUs (AMD EPYC, Intel Xeon).", "LDA levels on a fine mesh in VASP (40 atoms): 433 s on 32 vCPUs (AMD EPYC).", "HSE06 single point in VASP, 3 runs (20 to 40 atoms): 371 to 2,196 s each on 32 vCPUs (AMD EPYC).", "dielectric-dependent hybrid single point in VASP (40 atoms): 1,338 s on 32 vCPUs (AMD EPYC).", "PBEsol relaxation in VASP, 6 runs (20 atoms): 125 to 316 s each on 16 vCPUs (AMD EPYC, Intel Xeon).", "PBEsol forces on displaced atoms in VASP, 4 runs (20 atoms): 767 to 1,289 s each on 16 vCPUs (AMD EPYC).", "r²SCAN+rVV10 relaxation in VASP, 3 runs (20 atoms): 293 to 1,237 s each on 16 vCPUs (AMD EPYC).", "PBEsol permittivity and Born charges by perturbation theory in VASP, 2 runs (20 atoms): 1,120 to 1,308 s each on 16 vCPUs (AMD EPYC, Intel Xeon).", "r²SCAN+rVV10 forces on displaced atoms in VASP, 5 runs (20 atoms): 593 to 859 s each on 16 vCPUs (AMD EPYC).", "LDA relaxation in VASP, 2 runs (20 atoms): 174 to 856 s each on 16 vCPUs (AMD EPYC, Intel Xeon).", "LDA forces on displaced atoms in VASP, 3 runs (20 atoms): 135 to 547 s each on 16 vCPUs (AMD EPYC).", "PBEsol levels on a fine mesh in VASP, 2 runs (20 atoms): 176 to 291 s each on 16 vCPUs (AMD EPYC)."]}